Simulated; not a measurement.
{"formula": "Ta4AlC2P", "space_group": "P-6m2", "property": "orbital make-up of the electronic states", "method": {"name": "r²SCAN, with Löwdin's projections of the states", "program": "our DFT code", "known_error": "In our tests on 61 crystals, our DFT code and VASP agreed within 0.05 eV on a centre and 1 point on a share nine times in ten, but another choice of orbitals often changes a share by 10 to 60% of itself, and typically moves a centre by 0.1 eV, or by 0.3 for an early metal's d and 0.7 for a metal's p."}, "notes": ["Our DFT code projects the states on free atoms' orbitals, made orthogonal by Löwdin's method, and our own script averages over energy, so counts and shares are approximate.", "A shell's centre is the mean energy of the middle 80% of its filled states, over all its element's atoms, and its marks are the means around their 10% and 90% points. Its count includes its share of the bonds, so a formally empty shell has one too.", "Energies are from the Fermi level, and states are counted down to −17 eV. A shell may have gaps between its marks, so its centre is a mean and needn't be a level. Weight in a distant band can pull a mark far out, and the centre too.", "Densities of states are of both spins, and are converged to about 5%, except beside narrow peaks and in dips. Those at the Fermi level are averaged over about 0.1 eV, so beside a steep edge they take in its tail.", "The rest of the states lies in shells that aren't named, such as most elements' outer s, or in no orbital, as between the atoms. Most metals' empty p shells aren't projected on, so their neighbours' counts and shares take in part of that weight.", "These states are calculated without spin–orbit coupling, which would split Ta 5d."], "structure": {"cell": {"a": 3.193, "c": 12.629}, "sites": [["Ta", "2g", 0, 0, 0.3617], ["Ta", "2h", "1/3", "2/3", 0.1729], ["Al", "1a", 0, 0, 0], ["C", "2i", "2/3", "1/3", 0.2647], ["P", "1d", "1/3", "2/3", 0.5]], "relaxed_in": "r²SCAN", "starting_structure": "a calculated one from the Open Quantum Materials Database"}, "values": {"filled_shells": {"Ta 5d": {"electrons_per_atom": 4.0, "centre_eV": -3.97, "lower_mark_eV": null, "upper_mark_eV": -0.9}, "Al 3p": {"electrons_per_atom": 2.2, "centre_eV": -3.42, "lower_mark_eV": -7.2, "upper_mark_eV": -1.6}, "C 2p": {"electrons_per_atom": 3.3, "centre_eV": -5.38, "lower_mark_eV": -7.3, "upper_mark_eV": -3.7}, "P 3p": {"electrons_per_atom": 3.6, "centre_eV": -4.79, "lower_mark_eV": -7.5, "upper_mark_eV": -2.1}}, "states_at_the_fermi_level_per_eV_per_atom": 0.35, "mean_states_per_eV_per_atom_in_ranges_from_the_fermi_level": {"−1.5 to 0 eV": 0.25, "−0.3 to 0 eV": 0.33, "0 to 0.3 eV": 0.33, "0 to 1.5 eV": 0.46}, "shares_at_the_fermi_level_percent": {"Ta 5d": 77, "C 2p": 7, "Al 3p": 6, "P 3p": 4, "the rest": 7}, "states_at_the_fermi_level_per_eV_per_atom_of_its_element": {"Ta 5d": 0.53, "Al 3p": 0.15, "C 2p": 0.1, "P 3p": 0.098}}, "ground_state": {"method": "r²SCAN", "program": "our DFT code", "energy_above_hull_meV_per_atom": 58, "magnetic_order": "none"}, "notes_on_the_results": {"notes": ["Part of Ta 5d lies far down, among the s bands, which pull its lower mark down to −9.3 eV, so that isn't given as a value.", "Within 1.5 eV of the Fermi level the density of states, per eV and atom and averaged over about 0.1 eV, is highest (0.60) at +1.25 eV. Within 1.5 eV of the Fermi level it is lowest (0.15) at −1.00 eV."]}, "run_times": {"this_property": ["Our DFT code, r²SCAN single point with density of states (8 atoms, 507 k-points, 3,456-point k-mesh for the density of states): 54 s on 4 vCPUs (AMD EPYC)."]}}